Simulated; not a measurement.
{"formula": "Hf3FeGa3", "space_group": "C2/m", "property": "magnetic ground state among collinear orders", "method": {"name": "r²SCAN", "program": "dft", "known_error": "On metals of V to Ni other than oxides and halides in our tests, it told rightly whether a magnet has a net moment or is an antiferromagnet in 82 of 96, made strong magnets' net moments 14% too large on average, and gave moments to 13 of 22 that have no magnetic order. Its competing phases and elements may have used any of our builds. Put on one zero, their energies agreed within 0.13 meV per atom in nine of ten, but about one magnetic run in fifty ended in another state."}, "notes": ["The moments are spins alone, and a site's is that within a sphere whose radius is about 0.4 of its atom's shortest bond.", "A label such as Hf1 counts that element's sites, in the structure's order.", "The values with spin–orbit coupling rest on a further run, with no atom moved and the spins started along c. All the others leave it out.", "r²SCAN puts the magnetic metals Cr, Fe and Co too low in energy beside many of their compounds, so one that has been made can seem unstable, most of all where that element is among its competing phases.", "Plain r²SCAN's moments in the antiferromagnetic metals that we tested were about right where the measured ones are large, but 1 to 2 μB too high where those are about 2 μB or less. Plain r²SCAN also gives moments, small or large, to many metals that have no magnetic order."], "caution": "Some of these results are doubtful; see the notes after them.", "structure": {"cell": {"a": 10.129, "b": 3.907, "c": 13.116, "beta": 109.49}, "sites": [["Hf", "4i", 0.0231, 0, 0.3765], ["Hf", "4i", 0.1088, 0, 0.9226], ["Hf", "4i", 0.24, 0, 0.2299], ["Fe", "4i", 0.2653, 0, 0.6001], ["Ga", "4i", 0.372, 0, 0.4547], ["Ga", "4i", 0.3838, 0, 0.9251], ["Ga", "4i", 0.4748, 0, 0.7695]], "relaxed_in": "r²SCAN", "starting_structure": "a calculated one from the Alexandria database"}, "values": {"magnetic_order": "antiferromagnetic", "kind_of_order_is_decided_in_this_method": true, "net_moment_μB_per_formula_unit": 0.0, "site_moments_μB": {"Hf1": [0.06, -0.06], "Hf2": [0.08, -0.08], "Hf3": [0.15, -0.15], "Fe": [2.47, -2.47]}, "with_spin_orbit": {"sizes_of_spin_moments_μB": {"Fe": 2.46}}, "without_it_on_the_same_k_points": {"sizes_of_spin_moments_μB": {"Fe": 2.47}}, "list_of_orders": [{"order": "spins opposed in none of the Fe–Fe pairs at 3.18 Å, none at 5.20 Å and all at 10.03 Å", "energy_meV_per_magnetic_atom": -6.5}, {"order": "the ground state's order (spins opposed in none of the Fe–Fe pairs at 3.18 Å, all at 5.20 Å and all at 10.03 Å)", "energy_meV_per_magnetic_atom": -3.3}, {"order": "parallel spins", "energy_meV_per_magnetic_atom": 0}, {"order": "spins opposed in all of the Fe–Fe pairs at 3.18 Å, all at 5.20 Å and all at 10.03 Å", "energy_meV_per_magnetic_atom": 9.4}]}, "ground_state": {"method": "r²SCAN", "program": "dft", "energy_above_hull_meV_per_atom": 56}, "notes_on_the_results": {"notes": ["By their coarse meshes of k-points, the list's energies can be several meV off.", "Spins are parallel out to 3.91 Å, and opposed in all of the Fe–Fe pairs at 5.13 Å and in all at 5.43 Å. The spins form alternating (100) layers, 4.8 Å apart.", "This is the lowest state found from 20 collinear starts. The list's distances and energies, per Fe, are from rougher runs with fewer k-points, on the structure relaxed from parallel spins. With the two compared states relaxed and with the full k-points, this state lies 14.9 meV per Fe below parallel spins. The order that is lowest in the list has no final run to set against this one, so the pattern of the opposed spins is in doubt. The list leaves out further states, from +12.6 up.", "This order ends lower than in the list, after a relaxation that shifts atoms by up to 0.04 Å."]}}